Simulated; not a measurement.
{"formula": "LiTlCo2F8", "space_group": "Cmmm", "property": "magnetic ground state among collinear orders", "method": {"name": "r²SCAN+U (U = 2.3 eV on Co)", "program": "dft", "known_error": "On oxides and halides with a U in our tests, it told rightly whether a magnet has a net moment or is an antiferromagnet in 158 of 184, missed measured ordered moments by 0.3 μB on average, and gave an order to 10 of 11 that really have none. Its competing phases and elements may have used any of our builds. Put on one zero, their energies agreed within 0.13 meV per atom in nine of ten, but about one magnetic run in fifty ended in another state."}, "notes": ["The moments are spins alone, and a site's is that within a sphere whose radius is about 0.4 of its atom's shortest bond.", "A label such as F1 counts that element's sites, in the structure's order.", "The values with spin–orbit coupling rest on a further run, with no atom moved and the spins started along c. All the others leave it out.", "In our tests on five chlorides and bromides, the gap in r²SCAN with a U was up to 1.5 eV too narrow. We have tested no fluoride, whose gap may be several eV too narrow."], "caution": "Some of these results are doubtful; see the notes after them.", "values": {"magnetic_order": "antiferromagnetic", "kind_of_order_is_decided_in_this_method": true, "net_moment_μB_per_formula_unit": 0.0, "site_moments_μB": {"Co": [2.63, -2.63], "F1": [0.07, -0.07]}, "with_spin_orbit": {"sizes_of_spin_moments_μB": {"Co": 2.63}}, "without_it_on_the_same_k_points": {"sizes_of_spin_moments_μB": {"Co": 2.63}}, "list_of_orders": [{"order": "the ground state's order (spins opposed in none of the Co–Co pairs at 2.99 Å, all at 3.40 Å and half at 4.83 Å)", "energy_meV_per_magnetic_atom": -4.8}, {"order": "spins opposed in none of the Co–Co pairs at 2.99 Å, all at 3.40 Å and none at 4.83 Å", "energy_meV_per_magnetic_atom": -4.3}, {"order": "spins opposed in none of the Co–Co pairs at 2.99 Å, all at 3.40 Å and all at 4.83 Å", "energy_meV_per_magnetic_atom": -3.9}, {"order": "spins opposed in all of the Co–Co pairs at 2.99 Å, all at 3.40 Å and half at 4.83 Å", "energy_meV_per_magnetic_atom": -3.5}, {"order": "parallel spins", "energy_meV_per_magnetic_atom": 0}]}, "structure": {"cell": {"a": 6.794, "b": 6.873, "c": 6.396}, "sites": [["Li", "2a", 0, 0, 0], ["Tl", "2d", 0, 0, 0.5], ["Co", "4l", 0, 0.5, 0.2339], ["F", "4i", 0, 0.3046, 0], ["F", "4j", 0, 0.3197, 0.5], ["F", "8o", 0.2015, 0, 0.2398]], "relaxed_in": "r²SCAN+U (U = 2.3 eV on Co)", "starting_structure": "a calculated one from the Alexandria database"}, "ground_state": {"method": "r²SCAN+U", "program": "dft", "energy_above_hull_meV_per_atom": 41}, "notes_on_the_results": {"notes": ["By their coarse meshes of k-points, the list's energies can be several meV off.", "Spins are parallel out to 2.99 Å, and opposed in all of the Co–Co pairs at 3.40 Å and in half at 4.83 Å. The spins form (111) layers 1.8 to 2.1 Å apart, two up and two down.", "This is the lowest state found from 13 collinear starts. The list's distances and energies, per Co, are from rougher runs with fewer k-points, on the structure relaxed from parallel spins. With the full k-points, and relaxed only where that promised a gain, this state lies 4.8 meV per Co below parallel spins. Relaxing this order promised next to no gain, so its structure is the one to which the parallel start relaxed. The list leaves out further states, from −3.2 up.", "The electrons with a U may settle in several states, and this is the lowest that a search found in this cell."]}}